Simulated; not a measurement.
{"formula": "Sc2ZrAg", "space_group": "Imm2", "property": "electric field gradients and quadrupole couplings", "method": {"name": "r²SCAN", "program": "dft", "known_error": "In our tests on 74 crystals, 83 quadrupole couplings of various elements lay typically 10% from the measured ones, and within 25% four times in five, though small ones can be far off."}, "notes": ["The gradients are for atoms at rest. Vzz is the tensor's principal value of largest size. A coupling is the size of eQVzz/h, for the isotope's tabulated quadrupole moment Q (Stone, IAEA, INDC(NDS)-0833, 2021). A site's number counts its element's sites in the structure's order."], "caution": "Some of these results are doubtful; see the notes after them.", "structure": {"cell": {"a": 3.43, "b": 4.894, "c": 10.416}, "sites": [["Sc", "2a", 0, 0, 0], ["Sc", "2b", 0, 0.5, 0.2218], ["Zr", "2a", 0, 0, 0.4516], ["Ag", "2b", 0, 0.5, 0.7197]], "relaxed_in": "r²SCAN", "starting_structure": "a calculated one from the Alexandria database"}, "values": {"sites": {"Sc1": {"Vzz_1e21_V_per_m2": 3.43, "asymmetry": 0.15, "Vzz_axis": "along b", "isotope": "45Sc", "quadrupole_coupling_size_MHz": 18.2, "highest_NQR_line_MHz": 3.9}, "Sc2": {"Vzz_1e21_V_per_m2": -2.51, "asymmetry": 0.7, "Vzz_axis": "along c", "isotope": "45Sc", "quadrupole_coupling_size_MHz": 13.4, "highest_NQR_line_MHz": 2.71}, "Zr": {"Vzz_1e21_V_per_m2": 11.4, "asymmetry": 0.01, "isotope": "91Zr", "quadrupole_coupling_size_MHz": 48.6, "highest_NQR_line_MHz": 14.6}, "Ag": {"Vzz_1e21_V_per_m2": 4.04, "asymmetry": 0.19}}}, "ground_state": {"method": "r²SCAN", "program": "dft", "energy_above_hull_meV_per_atom": 101, "magnetic_order": "none"}, "notes_on_the_results": {"notes": ["At Zr and Ag, a coarser mesh of k-points may change the gradient by up to a quarter, or by 0.04 × 10²¹ V/m² where it is small.", "The remaining notes are on the crystal's structure and ground state.", "Another structure of this formula, one from Alexandria in space group P4/mmm, lies 71 meV per atom below the crystal."]}, "run_times": {"this_property": ["r²SCAN single point with electric field gradients, 2 runs (4 atoms): 21 s (4,608 k-points) and 41 s (11,979 k-points) on 16 vCPUs (Intel Xeon)."]}}